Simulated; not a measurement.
{"material": "Si₀.₉₃₇₅Ge₀.₀₆₂₅/Si₀.₆₅₆₂₅Ge₀.₃₄₃₇₅ on Si(001)", "family": "junctions of silicon, germanium and tin", "design": {"substrate": "Si", "face": "001", "first": "Si0.9375Ge0.0625", "second": "Si0.65625Ge0.34375"}, "junction": "Si₀.₉₃₇₅Ge₀.₀₆₂₅/Si₀.₆₅₆₂₅Ge₀.₃₄₃₇₅ on Si(001)", "substrate": "Si", "face": "001", "method": "VASP. Each layer is strained to the substrate's lattice and relaxed in r²SCAN+rVV10. Its band edges are HSE06's, plus the shift that spin–orbit coupling gives the valence edge in r²SCAN. A superlattice of the two, relaxed in r²SCAN, lines them up. An alloy's conduction edge is the centre of its lowest unfolded valley. Its valence edge comes from the centre of its cell's three top levels, split again by the standard three-band formula, with its parents' calculated splitting under this strain and the cell's own strength of spin–orbit coupling.", "check_against_measurements": {"summary": "Against 19 measured junctions on (001), the barrier for holes missed by 0.10 eV on average, which passed narrowly. Most were measured by only one laboratory each, 17 have pure silicon as one side, and only three differ in tin, by up to 10%. The four barriers for electrons all join silicon to alloys with at most 35% germanium, so those in germanium-rich or tin alloys are unchecked, as are junctions of germanium with its tin alloys, the (110) face and the gaps.", "properties": {"barrier for holes": {"bar": "met", "least_change_taken_as_resolved": "0.2 eV"}, "barrier for electrons": {"bar": "missed, with only four measured junctions against the six needed, though those were 0.05 eV off on average", "least_change_taken_as_resolved": "0.2 eV"}}}, "limits": "The atoms are at rest and the interfaces abrupt. Each layer is taken as coherent and uniform, whether or not it could be grown so. This method's gaps are mostly too small, by up to about 0.3 eV in cubic III–V compounds, 0.5 in cubic II–VI ones and 0.9 in ZnO, so it can close a narrow gap that is really open. Against the centre of the top levels in cells of 256 atoms, in r²SCAN without spin–orbit coupling, an alloy's valence edge was mostly within 0.04 eV, but up to 0.12 too low in alloys of very unlike anions, whose highest, partly localised level lay up to 0.18 above it. The small cell also mixes the valleys, so the conduction edge can lie 0.3 eV above the cell's lowest level, and is then uncertain by about 0.1.", "definition": "A barrier is the step in energy that a carrier meets in passing from the first layer into the second, as the mean of the superlattice's two interfaces. For electrons it is the second layer's conduction edge less the first's, and for holes the first layer's valence edge less the second's.", "barriers_eV": {"HSE06": {"electrons": 0.096, "holes": -0.268}, "HSE06 with spin–orbit coupling": {"electrons": 0.096, "holes": -0.293}}, "alignment_as_calculated": "of type II, with electrons in the first layer and holes in the second, whose edges lie 0.78 eV apart, though its smaller barrier is near enough to zero for the method's error to change the type", "first_layer": {"material": "Si0.9375Ge0.0625", "cell": "one special quasirandom structure of 32 atoms", "unstrained_a_by_Vegards_law_A": 5.445, "mean_strain_in_plane_percent": -0.24, "strain_along_growth_axis_percent": 0.15, "mean_tensile_stress_in_plane_GPa": -0.4, "mean_bond_lengths_A": {"Si–Ge": 2.383, "Si–Si": 2.351}, "band_gap_eV": {"HSE06": 1.095, "HSE06 with spin–orbit coupling": 1.073}, "HSE06_valleys_above_conduction_edge_eV": {"Δ": [0.0, 0.0, 0.03], "X": [0.13, 0.11, 0.15], "L": [1.04, 1.04, 1.04, 1.04], "Γ": [2.16]}, "splitting_of_top_two_valence_bands_from_its_parents_under_this_strain_eV": 0.018, "small_cells_own_highest_level_above_the_valence_edge_eV": -0.0, "structure_before_relaxing": {"cell_A": [[7.682, 0.0, 0.0], [0.0, 7.682, 0.0], [0.0, 0.0, 10.914]], "symbols": ["Si", "Si", "Si", "Si", "Si", "Si", "Si", "Si", "Si", "Si", "Si", "Si", "Si", "Si", "Si", "Si", "Si", "Si", "Si", "Si", "Si", "Ge", "Si", "Si", "Si", "Si", "Si", "Si", "Si", "Si", "Si", "Ge"], "positions_A": [[0.0, 0.0, 0.682], [1.92, 0.0, 2.046], [1.92, 1.92, 3.411], [0.0, 1.92, 4.775], [0.0, 0.0, 6.139], [1.92, 0.0, 7.504], [1.92, 1.92, 8.868], [0.0, 1.92, 10.232], [0.0, 3.841, 0.682], [1.92, 3.841, 2.046], [1.92, 5.762, 3.411], [0.0, 5.762, 4.775], [0.0, 3.841, 6.139], [1.92, 3.841, 7.504], [1.92, 5.762, 8.868], [0.0, 5.762, 10.232], [3.841, 0.0, 0.682], [5.762, 0.0, 2.046], [5.762, 1.92, 3.411], [3.841, 1.92, 4.775], [3.841, 0.0, 6.139], [5.762, 0.0, 7.504], [5.762, 1.92, 8.868], [3.841, 1.92, 10.232], [3.841, 3.841, 0.682], [5.762, 3.841, 2.046], [5.762, 5.762, 3.411], [3.841, 5.762, 4.775], [3.841, 3.841, 6.139], [5.762, 3.841, 7.504], [5.762, 5.762, 8.868], [3.841, 5.762, 10.232]]}, "structure_after_relaxing": {"cell_A": [[7.682, 0.0, 0.0], [0.0, 7.682, 0.0], [0.0, 0.0, 10.907]], "symbols": ["Si", "Si", "Si", "Si", "Si", "Si", "Si", "Si", "Si", "Si", "Si", "Si", "Si", "Si", "Si", "Si", "Si", "Si", "Si", "Si", "Si", "Ge", "Si", "Si", "Si", "Si", "Si", "Si", "Si", "Si", "Si", "Ge"], "positions_A": [[-0.0, 0.001, 0.68], [1.917, 0.004, 2.049], [1.917, 1.924, 3.408], [0.003, 1.924, 4.767], [0.023, 0.004, 6.111], [1.917, 0.003, 7.493], [1.92, 1.921, 8.862], [0.003, 1.924, 10.229], [0.004, 3.84, 0.685], [1.917, 3.838, 2.049], [1.921, 5.758, 3.403], [0.003, 5.758, 4.766], [0.001, 3.837, 6.131], [1.917, 3.838, 7.494], [1.898, 5.761, 8.842], [0.004, 5.758, 10.229], [3.841, 0.023, 0.701], [5.765, 0.004, 2.05], [5.765, 1.92, 3.414], [3.837, 1.924, 4.768], [3.817, -0.0, 6.116], [5.765, 0.003, 7.493], [5.762, 1.943, 8.881], [3.838, 1.924, 10.23], [3.838, 3.818, 0.706], [5.765, 3.838, 2.05], [5.761, 5.762, 3.408], [3.837, 5.758, 4.767], [3.84, 3.841, 6.136], [5.765, 3.837, 7.495], [5.785, 5.738, 8.862], [3.838, 5.758, 10.23]]}}, "second_layer": {"material": "Si0.65625Ge0.34375", "cell": "one special quasirandom structure of 32 atoms", "unstrained_a_by_Vegards_law_A": 5.507, "mean_strain_in_plane_percent": -1.36, "strain_along_growth_axis_percent": 0.82, "mean_tensile_stress_in_plane_GPa": -2.2, "mean_bond_lengths_A": {"Ge–Ge": 2.421, "Si–Ge": 2.379, "Si–Si": 2.346}, "band_gap_eV": {"HSE06": 0.922, "HSE06 with spin–orbit coupling": 0.875}, "HSE06_valleys_above_conduction_edge_eV": {"Δ": [0.0, 0.0, 0.18], "X": [0.13, 0.13, 0.27], "L": [0.77, 0.76, 0.75, 0.77], "Γ": [2.11]}, "splitting_of_top_two_valence_bands_from_its_parents_under_this_strain_eV": 0.068, "small_cells_own_highest_level_above_the_valence_edge_eV": -0.002, "structure_before_relaxing": {"cell_A": [[7.682, 0.0, 0.0], [0.0, 7.682, 0.0], [0.0, 0.0, 11.157]], "symbols": ["Si", "Si", "Si", "Ge", "Si", "Si", "Si", "Si", "Ge", "Ge", "Ge", "Si", "Ge", "Si", "Si", "Si", "Si", "Ge", "Ge", "Si", "Si", "Si", "Si", "Ge", "Ge", "Si", "Ge", "Si", "Si", "Si", "Ge", "Si"], "positions_A": [[0.0, 0.0, 0.697], [1.92, 0.0, 2.092], [1.92, 1.92, 3.487], [0.0, 1.92, 4.881], [0.0, 0.0, 6.276], [1.92, 0.0, 7.67], [1.92, 1.92, 9.065], [0.0, 1.92, 10.46], [0.0, 3.841, 0.697], [1.92, 3.841, 2.092], [1.92, 5.762, 3.487], [0.0, 5.762, 4.881], [0.0, 3.841, 6.276], [1.92, 3.841, 7.67], [1.92, 5.762, 9.065], [0.0, 5.762, 10.46], [3.841, 0.0, 0.697], [5.762, 0.0, 2.092], [5.762, 1.92, 3.487], [3.841, 1.92, 4.881], [3.841, 0.0, 6.276], [5.762, 0.0, 7.67], [5.762, 1.92, 9.065], [3.841, 1.92, 10.46], [3.841, 3.841, 0.697], [5.762, 3.841, 2.092], [5.762, 5.762, 3.487], [3.841, 5.762, 4.881], [3.841, 3.841, 6.276], [5.762, 3.841, 7.67], [5.762, 5.762, 9.065], [3.841, 5.762, 10.46]]}, "structure_after_relaxing": {"cell_A": [[7.682, 0.0, 0.0], [0.0, 7.682, 0.0], [0.0, 0.0, 11.105]], "symbols": ["Si", "Si", "Si", "Ge", "Si", "Si", "Si", "Si", "Ge", "Ge", "Ge", "Si", "Ge", "Si", "Si", "Si", "Si", "Ge", "Ge", "Si", "Si", "Si", "Si", "Ge", "Ge", "Si", "Ge", "Si", "Si", "Si", "Ge", "Si"], "positions_A": [[0.033, 0.007, 0.662], [1.925, 0.021, 2.061], [1.949, 1.885, 3.474], [0.029, 1.89, 4.866], [0.002, -0.021, 6.277], [1.921, -0.007, 7.635], [1.9, 1.914, 8.992], [0.001, 1.896, 10.369], [-0.017, 3.835, 0.662], [1.92, 3.821, 2.112], [1.921, 5.802, 3.504], [0.0, 5.789, 4.894], [0.01, 3.862, 6.278], [1.944, 3.847, 7.666], [1.927, 5.768, 9.018], [0.028, 5.786, 10.396], [3.809, -0.02, 0.678], [5.759, -0.009, 2.031], [5.731, 1.934, 3.473], [3.812, 1.915, 4.888], [3.837, 0.006, 6.261], [5.761, 0.019, 7.609], [5.782, 1.905, 8.991], [3.841, 1.891, 10.373], [3.859, 3.864, 0.68], [5.763, 3.849, 2.083], [5.761, 5.748, 3.503], [3.841, 5.765, 4.915], [3.829, 3.833, 6.262], [5.737, 3.82, 7.64], [5.755, 5.775, 9.019], [3.813, 5.79, 10.401]]}}, "superlattice_before_relaxing": {"cell_A": [[7.682, 0.0, 0.0], [0.0, 7.682, 0.0], [0.0, 0.0, 33.017]], "symbols": ["Si", "Si", "Si", "Si", "Si", "Si", "Si", "Si", "Si", "Si", "Si", "Si", "Si", "Si", "Si", "Si", "Si", "Si", "Si", "Si", "Si", "Ge", "Si", "Si", "Si", "Si", "Si", "Si", "Si", "Si", "Si", "Ge", "Si", "Si", "Si", "Si", "Si", "Si", "Si", "Si", "Si", "Si", "Si", "Si", "Si", "Si", "Si", "Si", "Si", "Si", "Si", "Ge", "Si", "Si", "Si", "Si", "Ge", "Ge", "Ge", "Si", "Ge", "Si", "Si", "Si", "Si", "Ge", "Ge", "Si", "Si", "Si", "Si", "Ge", "Ge", "Si", "Ge", "Si", "Si", "Si", "Ge", "Si", "Si", "Si", "Si", "Ge", "Ge", "Ge", "Ge", "Si", "Si", "Ge", "Ge", "Si", "Ge", "Si", "Ge", "Si"], "positions_A": [[7.682, 0.001, 0.68], [1.917, 0.004, 2.049], [1.917, 1.924, 3.408], [0.003, 1.924, 4.767], [0.023, 0.004, 6.111], [1.917, 0.003, 7.493], [1.92, 1.921, 8.862], [0.003, 1.924, 10.229], [0.004, 3.84, 0.685], [1.917, 3.838, 2.049], [1.921, 5.758, 3.403], [0.003, 5.758, 4.766], [0.001, 3.837, 6.131], [1.917, 3.838, 7.494], [1.898, 5.761, 8.842], [0.004, 5.758, 10.229], [3.841, 0.023, 0.701], [5.765, 0.004, 2.05], [5.765, 1.92, 3.414], [3.837, 1.924, 4.768], [3.817, 7.682, 6.116], [5.765, 0.003, 7.493], [5.762, 1.943, 8.881], [3.838, 1.924, 10.23], [3.838, 3.818, 0.706], [5.765, 3.838, 2.05], [5.761, 5.762, 3.408], [3.837, 5.758, 4.767], [3.84, 3.841, 6.136], [5.765, 3.837, 7.495], [5.785, 5.738, 8.862], [3.838, 5.758, 10.23], [7.682, 0.001, 11.587], [1.917, 0.004, 12.956], [1.917, 1.924, 14.315], [0.003, 1.924, 15.674], [0.004, 3.84, 11.592], [1.917, 3.838, 12.956], [1.921, 5.758, 14.309], [0.003, 5.758, 15.673], [3.841, 0.023, 11.607], [5.765, 0.004, 12.956], [5.765, 1.92, 14.321], [3.837, 1.924, 15.674], [3.838, 3.818, 11.612], [5.765, 3.838, 12.957], [5.761, 5.762, 14.315], [3.837, 5.758, 15.674], [0.033, 0.007, 17.022], [1.925, 0.021, 18.421], [1.949, 1.885, 19.834], [0.029, 1.89, 21.226], [0.002, 7.661, 22.637], [1.921, 7.675, 23.994], [1.9, 1.914, 25.351], [0.001, 1.896, 26.729], [7.665, 3.835, 17.022], [1.92, 3.821, 18.472], [1.921, 5.802, 19.864], [0.0, 5.789, 21.254], [0.01, 3.862, 22.638], [1.944, 3.847, 24.026], [1.927, 5.768, 25.378], [0.028, 5.786, 26.756], [3.809, 7.662, 17.038], [5.759, 7.673, 18.391], [5.731, 1.934, 19.833], [3.812, 1.915, 21.247], [3.837, 0.006, 22.621], [5.761, 0.019, 23.969], [5.782, 1.905, 25.351], [3.841, 1.891, 26.733], [3.859, 3.864, 17.04], [5.763, 3.849, 18.443], [5.761, 5.748, 19.863], [3.841, 5.765, 21.275], [3.829, 3.833, 22.622], [5.737, 3.82, 24.0], [5.755, 5.775, 25.379], [3.813, 5.79, 26.761], [0.033, 0.007, 28.126], [1.925, 0.021, 29.526], [1.949, 1.885, 30.939], [0.029, 1.89, 32.331], [7.665, 3.835, 28.127], [1.92, 3.821, 29.577], [1.921, 5.802, 30.969], [0.0, 5.789, 32.359], [3.809, 7.662, 28.143], [5.759, 7.673, 29.496], [5.731, 1.934, 30.937], [3.812, 1.915, 32.352], [3.859, 3.864, 28.144], [5.763, 3.849, 29.548], [5.761, 5.748, 30.968], [3.841, 5.765, 32.379]]}, "superlattice_after_relaxing": {"cell_A": [[7.682, 0.0, 0.0], [0.0, 7.682, 0.0], [0.0, 0.0, 33.017]], "symbols": ["Si", "Si", "Si", "Si", "Si", "Si", "Si", "Si", "Si", "Si", "Si", "Si", "Si", "Si", "Si", "Si", "Si", "Si", "Si", "Si", "Si", "Ge", "Si", "Si", "Si", "Si", "Si", "Si", "Si", "Si", "Si", "Ge", "Si", "Si", "Si", "Si", "Si", "Si", "Si", "Si", "Si", "Si", "Si", "Si", "Si", "Si", "Si", "Si", "Si", "Si", "Si", "Ge", "Si", "Si", "Si", "Si", "Ge", "Ge", "Ge", "Si", "Ge", "Si", "Si", "Si", "Si", "Ge", "Ge", "Si", "Si", "Si", "Si", "Ge", "Ge", "Si", "Ge", "Si", "Si", "Si", "Ge", "Si", "Si", "Si", "Si", "Ge", "Ge", "Ge", "Ge", "Si", "Si", "Ge", "Ge", "Si", "Ge", "Si", "Ge", "Si"], "positions_A": [[7.678, -0.02, 0.727], [1.927, -0.005, 2.062], [1.924, 1.925, 3.405], [0.004, 1.926, 4.759], [0.023, 0.005, 6.105], [1.915, 0.004, 7.491], [1.919, 1.923, 8.859], [0.004, 1.927, 10.224], [0.006, 3.858, 0.709], [1.927, 3.845, 2.052], [1.927, 5.755, 3.416], [0.002, 5.755, 4.766], [0.001, 3.835, 6.128], [1.915, 3.836, 7.491], [1.896, 5.759, 8.837], [0.005, 5.755, 10.223], [3.844, 0.001, 0.696], [5.753, 0.0, 2.067], [5.757, 1.925, 3.415], [3.836, 1.926, 4.773], [3.817, 7.683, 6.119], [5.766, 0.004, 7.493], [5.762, 1.945, 8.88], [3.837, 1.927, 10.227], [3.834, 3.838, 0.678], [5.754, 3.84, 2.046], [5.754, 5.757, 3.416], [3.838, 5.755, 4.78], [3.84, 3.839, 6.142], [5.767, 3.835, 7.493], [5.786, 5.736, 8.858], [3.837, 5.755, 10.226], [7.684, 0.001, 11.571], [1.915, 0.006, 12.94], [1.913, 1.916, 14.31], [0.0, 1.895, 15.669], [0.003, 3.84, 11.591], [1.914, 3.836, 12.958], [1.917, 5.766, 14.297], [0.006, 5.789, 15.664], [3.84, 0.024, 11.595], [5.768, 0.003, 12.933], [5.77, 1.906, 14.308], [3.842, 1.897, 15.651], [3.839, 3.817, 11.617], [5.768, 3.838, 12.962], [5.766, 5.777, 14.304], [3.836, 5.787, 15.645], [0.03, 0.002, 17.047], [1.935, 0.019, 18.422], [1.953, 1.885, 19.835], [0.032, 1.889, 21.229], [0.003, 7.66, 22.639], [1.92, 7.675, 23.997], [1.9, 1.913, 25.352], [0.002, 1.897, 26.725], [7.66, 3.842, 17.046], [1.928, 3.825, 18.475], [1.93, 5.803, 19.87], [0.0, 5.79, 21.253], [0.011, 3.863, 22.639], [1.944, 3.848, 24.028], [1.927, 5.769, 25.379], [0.029, 5.785, 26.753], [3.813, 7.68, 17.019], [5.75, 7.677, 18.4], [5.728, 1.934, 19.844], [3.811, 1.915, 21.256], [3.837, 0.007, 22.629], [5.761, 0.02, 23.972], [5.782, 1.906, 25.352], [3.84, 1.889, 26.735], [3.864, 3.845, 17.029], [5.755, 3.848, 18.455], [5.753, 5.749, 19.869], [3.841, 5.766, 21.288], [3.829, 3.833, 22.629], [5.738, 3.821, 24.002], [5.754, 5.776, 25.38], [3.811, 5.792, 26.762], [0.034, 0.008, 28.12], [1.917, 0.022, 29.529], [1.942, 1.885, 30.945], [0.022, 1.912, 32.347], [7.667, 3.834, 28.123], [1.919, 3.819, 29.577], [1.913, 5.801, 30.968], [-0.001, 5.768, 32.377], [3.808, 7.661, 28.149], [5.766, 7.673, 29.494], [5.737, 1.936, 30.93], [3.819, 1.911, 32.34], [3.858, 3.864, 28.144], [5.765, 3.85, 29.541], [5.77, 5.746, 30.964], [3.842, 5.769, 32.359]]}, "run_times": ["r²SCAN+rVV10 relaxation of a strained layer in VASP, 2 runs (32 atoms): 777 to 1,036 s each on 16 vCPUs (AMD EPYC).", "r²SCAN and HSE06 levels of a strained layer in VASP, 2 runs (32 atoms): 437 to 1,057 s each on 16 vCPUs (AMD EPYC, Intel Xeon).", "r²SCAN levels of a strained layer, without and with spin–orbit coupling, in VASP, 2 runs (32 atoms): 232 to 632 s each on 16 vCPUs (AMD EPYC, Intel Xeon).", "r²SCAN relaxation of the superlattice in VASP (96 atoms): 500 s on 60 vCPUs (Intel Xeon)."]}